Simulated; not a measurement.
{"formula": "RbAg2SbS4", "space_group": "P3_221", "property": "refractive index and optical absorption", "method": {"name": "r²SCAN+rVV10 by independent particles, moved to HSE06's gap, without excitons, local fields, phonons or spin–orbit coupling", "program": "dft", "known_error": "In our tests on 54 crystals with direct gaps over 1.2 eV, it missed the refractive index measured below the gap by 3% on average, while Abbe numbers were about a quarter too high, and absorption near the edge was often only half the measured."}, "notes": ["If p, d or f levels of Sb form a band edge, spin–orbit coupling mixes them, which can shrink the spread between polarisations.", "The onsets share the error of HSE06's gap. In our tests on 80 compounds of Cu or Ag, HSE06 missed the measured gap by 0.35 eV on average, and was usually too narrow.", "Coordinates of k are in the reciprocal axes of the conventional cell.", "The remaining notes are on the crystal's structure and ground state.", "r²SCAN+rVV10 puts Cu's and Ag's filled d levels too high, so such a compound's gap is typically 0.6 to 1.1 eV too narrow, and can close."], "caution": "Some of these results are doubtful; see the notes after them.", "values": {"refractive_index_at_long_wavelengths": 2.41, "electronic_permittivity": 5.79, "refractive_index_at_589_nm": 2.69, "refractive_index_at_589_nm_by_polarisation": {"across c": 2.71, "along c": 2.66}, "birefringence_at_long_wavelengths": 0.023, "birefringence_at_589_nm": 0.052, "abbe_number": null, "onset_of_direct_absorption_at_1_per_μm_eV": 1.9, "onset_above_band_gap_eV": 0.17, "onset_of_direct_absorption_at_10_per_μm_eV": 2.68, "direct_absorption_at_589_nm_per_μm": 2.2, "efficiency_of_an_ideal_solar_cell_0.5_μm_thick_by_direct_absorption_percent": 21.4}, "structure": {"cell": {"a": 6.617, "c": 16.616}, "sites": [["Rb", "3a", 0.4462, 0, "2/3"], ["Ag", "6c", 0.0952, 0.3912, 0.5719], ["Sb", "3b", 0.2795, 0, "1/6"], ["S", "6c", 0.0189, 0.4969, 0.948], ["S", "6c", 0.0948, 0.7605, 0.5071]], "relaxed_in": "r²SCAN+rVV10", "starting_structure": "a measured one from the Crystallography Open Database"}, "ground_state": {"method": "r²SCAN+rVV10", "program": "dft", "energy_above_hull_meV_per_atom": 6, "magnetic_order": "none"}, "notes_on_the_results": {"notes": ["Every transition is moved up by 0.70 eV, which makes the least direct gap 1.85 eV, as in HSE06. The band gap in HSE06 is 1.73 eV, and without phonons nothing is absorbed between the two.", "The transition across r²SCAN+rVV10's least direct gap, at a point near k = (0, 0, 0.09), is allowed: its Kane energy 2|p|²/m is 1.02 eV, as a mean over polarisations (1.5 across c and 0.00 along c). Another strong transition lies only 0.09 eV higher, and isn't counted.", "Some polarisation reaches 1 per μm at 1.87 eV, and at 2.36 eV all of them do, a spread of 0.49 eV. By axis, it is first reached at 1.87 eV across c and 2.36 eV along c.", "Up to 9 eV, the mean ε₂, smoothed by 0.1 eV, has 5 peaks, of which the lowest in energy and the most prominent are 3.8 at 2.9 eV, 3.2 at 3.6 eV, 6.6 at 5.6 eV and 5.6 at 7.6 eV.", "Light of 589 nm lies above the direct gap, so the index there is the real part of a complex one, which we haven't tested and which can change fast with the wavelength. The mean index rises by 0.1924 from 656 to 486 nm, for an Abbe number of 8.8, which doesn't count, since the crystal absorbs at or near those wavelengths.", "Sunlight (AM1.5G) offers 21.8 mA/cm² above the band gap of 1.73 eV, of which a film 500 nm thick on a mirror, with no reflection at its front, absorbs 16.4 by direct transitions. With only the radiative loss of a perfect absorber with that gap, a film's efficiency would be 21.4%."]}, "run_times": {"this_property": ["HSE06 single point with band energies (24 atoms, 36 k-points, bands at 4 k-points): 63 s on 32 vCPUs (AMD EPYC).", "r²SCAN+rVV10 single point with independent-particle optics, 2 runs (24 atoms, 36 k-points): 70 s (1 k-point for the optics, 37 empty bands) and 14 min (113 empty bands, k·p interpolation between the k-points) on 4 vCPUs (AMD EPYC).", "Together these used 96 vCPU-minutes."]}}